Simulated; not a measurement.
{"material": "amorphous Ta₀.₉Si₀.₁O₂.₄₅ on monolayer MoTe₂", "family": "amorphous insulators on monolayer channels", "design": {"channel": "MoTe2", "host": "Ta", "guest": "Si", "share": 0.1, "nitrogen": 0}, "what": "one cell of amorphous Ta₀.₉Si₀.₁O₂.₄₅", "formula": "Ta26O71Si3", "method": "Quenched from the melt with the learned potential PET-MAD, which also gave the vibrations, and relaxed with its cell in r²SCAN (our DFT code). The gap with vibrations is from one snapshot, so its difference from the gap at rest is noisy. A gap is at Γ. It passes over one filled level for every 20 anions, and up to as many empty ones that are spread over fewer than ten atoms. The optical permittivity is from r²SCAN in VASP.", "check_against_measurements": {"summary": "This method failed its check, against 20 barriers for holes by photoemission on MoS₂ and WS₂ of one or more layers. A change of insulator was 1.31 eV off (root mean square), where 0.5 was allowed and predicting no change gives 1.28. The values were 1.0 eV off, and the worst, one each of TiO₂ and ZnO, 2.5 eV. Three changes of channel on silica were 0.95 eV off, against 0.57. Six conduction edges by internal photoemission were from 0.4 eV too low to 1.4 eV too high. These figures are from before hydrogen was tethered to the anions in the melt. The channel's gap, which the barrier for electrons subtracts, is unchecked, as are the density, the permittivity and the bonds.", "properties": {}}, "caveats": ["By our own rule, a cell is partly crystallised if its cations' strongest Bragg peak is over half a perfect crystal's. Glassy ones have 0.15 to 0.4 of it, and some lie between.", "The hybrid's gaps of these glasses can miss those of real films by about 2 eV either way. Silica's is 9.9 eV against a measured 8.9 (Afanas'ev and Stesmans, 2000)."], "quench_ps": 13.8, "partly_crystallised": false, "density_g_cm3": 6.653, "optical_permittivity_zz": 3.917, "gap_ev": {"r2scan": 4.014, "hse06": 5.07, "dielectric_dependent_pbe0": 5.885, "dielectric_dependent_pbe0_with_vibrations": 5.632}, "cations": {"Si": {"anions_around": 4.0, "median_bond_angstrom": 1.628}, "Ta": {"anions_around": 5.577, "median_bond_angstrom": 1.944}}, "largest_force_left_ev_angstrom": 0.041, "structure_from_learned_potential": {"lattice_angstrom": [[11.387, 0.0, 0.0], [0.0, 11.387, 0.0], [0.0, 0.0, 11.387]], "sites_fractional": [["Si", 0.1976, 0.2979, 0.985], ["O", 0.104, 0.4101, 0.7018], ["O", 0.7076, 0.4998, 0.923], ["O", 0.4182, 0.1529, 0.8662], ["Ta", 0.5815, 0.5889, 0.0207], ["Ta", 0.6477, 0.384, 0.2121], ["Ta", 0.9582, 0.0044, 0.6426], ["Ta", 0.3223, 0.6936, 0.8679], ["O", 0.9431, 0.9269, 0.2714], ["O", 0.7206, 0.5699, 0.7127], ["O", 0.2149, 0.2368, 0.549], ["Ta", 0.3448, 0.9855, 0.2145], ["O", 0.3894, 0.0899, 0.3312], ["O", 0.1447, 0.3891, 0.3572], ["O", 0.9692, 0.6344, 0.7348], ["Ta", 0.13, 0.4152, 0.2008], ["Ta", 0.0475, 0.5015, 0.8234], ["O", 0.3984, 0.9295, 0.5771], ["Ta", 0.3031, 0.0935, 0.5675], ["O", 0.1772, 0.9846, 0.2552], ["O", 0.7914, 0.0109, 0.6599], ["O", 0.5498, 0.369, 0.81], ["O", 0.463, 0.1421, 0.5527], ["O", 0.5769, 0.2456, 0.2502], ["O", 0.3242, 0.0371, 0.057], ["Ta", 0.9974, 0.6999, 0.5727], ["O", 0.7822, 0.5053, 0.4953], ["O", 0.7565, 0.9957, 0.9624], ["Ta", 0.0786, 0.9373, 0.3813], ["Ta", 0.8051, 0.628, 0.8509], ["Si", 0.6365, 0.9701, 0.2321], ["O", 0.711, 0.8416, 0.2154], ["O", 0.0352, 0.1249, 0.7226], ["O", 0.6678, 0.6874, 0.3816], ["Ta", 0.8102, 0.3464, 0.4738], ["Ta", 0.4842, 0.2851, 0.9347], ["O", 0.5859, 0.9368, 0.7773], ["Ta", 0.3043, 0.0222, 0.8889], ["O", 0.8961, 0.7911, 0.058], ["O", 0.5534, 0.4204, 0.0602], ["Ta", 0.9732, 0.654, 0.1286], ["O", 0.5399, 0.5424, 0.5362], ["O", 0.4678, 0.6507, 0.1314], ["O", 0.1183, 0.6978, 0.1763], ["O", 0.8726, 0.6807, 0.2605], ["O", 0.1869, 0.6066, 0.8356], ["Ta", 0.8732, 0.9373, 0.1271], ["O", 0.9465, 0.6017, 0.9597], ["O", 0.1782, 0.1779, 0.913], ["O", 0.4523, 0.6014, 0.9078], ["O", 0.3731, 0.8724, 0.8469], ["O", 0.7315, 0.2327, 0.8533], ["Ta", 0.3132, 0.6729, 0.1872], ["O", 0.9714, 0.029, 0.4786], ["O", 0.8425, 0.7174, 0.5399], ["Ta", 0.7549, 0.1764, 0.0122], ["Ta", 0.1379, 0.3907, 0.5339], ["O", 0.2464, 0.5098, 0.1464], ["O", 0.9189, 0.1905, 0.9534], ["O", 0.161, 0.2728, 0.1227], ["O", 0.3322, 0.3407, 0.9784], ["O", 0.7956, 0.7836, 0.7833], ["O", 0.6003, 0.7686, 0.6059], ["O", 0.5123, 0.957, 0.1693], ["O", 0.1092, 0.4025, 0.9467], ["O", 0.6821, 0.7044, 0.9488], ["Ta", 0.7227, 0.3821, 0.785], ["O", 0.7836, 0.3755, 0.3105], ["Ta", 0.6832, 0.6341, 0.5422], ["Si", 0.7304, 0.6996, 0.2565], ["O", 0.885, 0.4416, 0.8142], ["Ta", 0.5407, 0.1718, 0.4071], ["O", 0.0291, 0.8565, 0.646], ["Ta", 0.7488, 0.9358, 0.806], ["O", 0.2744, 0.0636, 0.722], ["O", 0.5519, 0.4763, 0.307], ["O", 0.1969, 0.9969, 0.4851], ["Ta", 0.4279, 0.48, 0.431], ["O", 0.9914, 0.017, 0.0571], ["O", 0.7477, 0.3347, 0.6352], ["O", 0.2873, 0.464, 0.5295], ["O", 0.6161, 0.0214, 0.3613], ["O", 0.335, 0.822, 0.2548], ["O", 0.4406, 0.3182, 0.417], ["O", 0.9699, 0.3238, 0.4999], ["O", 0.7421, 0.0539, 0.1672], ["O", 0.6911, 0.5986, 0.1606], ["O", 0.3464, 0.5921, 0.3334], ["Ta", 0.0279, 0.081, 0.8942], ["O", 0.9871, 0.4869, 0.1664], ["O", 0.0713, 0.7833, 0.4342], ["Ta", 0.4753, 0.8434, 0.6832], ["O", 0.0612, 0.5559, 0.526], ["O", 0.7678, 0.3109, 0.0971], ["O", 0.5849, 0.1856, 0.0195], ["O", 0.1526, 0.9606, 0.8991], ["O", 0.2878, 0.7342, 0.0232], ["O", 0.6879, 0.2247, 0.4586], ["O", 0.9272, 0.9668, 0.8245], ["O", 0.3802, 0.7088, 0.7059]]}, "structure_after_r2scan": {"lattice_angstrom": [[11.095, 0.032, 0.036], [0.032, 11.365, 0.122], [0.036, 0.122, 11.73]], "sites_fractional": [["Si", 0.205, 0.2962, 0.9842], ["O", 0.1065, 0.4128, 0.6972], ["O", 0.6994, 0.5037, 0.9142], ["O", 0.4296, 0.1445, 0.8608], ["Ta", 0.588, 0.5894, 0.0276], ["Ta", 0.6616, 0.3824, 0.2143], ["Ta", 0.9524, 0.0028, 0.6429], ["Ta", 0.323, 0.6907, 0.875], ["O", 0.9457, 0.9382, 0.2704], ["O", 0.7146, 0.5692, 0.7076], ["O", 0.217, 0.2411, 0.5577], ["Ta", 0.343, 0.9887, 0.2085], ["O", 0.3949, 0.0958, 0.3141], ["O", 0.1448, 0.3865, 0.3582], ["O", 0.9727, 0.6329, 0.7303], ["Ta", 0.1354, 0.4079, 0.2031], ["Ta", 0.0496, 0.4958, 0.8184], ["O", 0.3825, 0.9241, 0.5882], ["Ta", 0.2982, 0.0939, 0.5785], ["O", 0.1762, 0.9942, 0.2636], ["O", 0.7826, 0.0097, 0.6679], ["O", 0.5317, 0.3815, 0.7903], ["O", 0.4602, 0.1319, 0.5456], ["O", 0.588, 0.2457, 0.2547], ["O", 0.3228, 0.0353, 0.0536], ["Ta", 0.0003, 0.7017, 0.5742], ["O", 0.7811, 0.5011, 0.4998], ["O", 0.748, 0.997, 0.9597], ["Ta", 0.0746, 0.9452, 0.3866], ["Ta", 0.8088, 0.6258, 0.8522], ["Si", 0.6364, 0.9646, 0.2337], ["O", 0.7166, 0.8388, 0.2172], ["O", 0.0331, 0.1247, 0.7157], ["O", 0.6732, 0.6842, 0.3804], ["Ta", 0.8096, 0.3422, 0.4785], ["Ta", 0.4977, 0.2745, 0.9204], ["O", 0.5796, 0.926, 0.7807], ["Ta", 0.299, 0.0184, 0.891], ["O", 0.9128, 0.8019, 0.0617], ["O", 0.5699, 0.4243, 0.069], ["Ta", 0.9762, 0.6532, 0.1246], ["O", 0.5381, 0.5418, 0.5314], ["O", 0.4738, 0.6563, 0.1332], ["O", 0.1226, 0.6948, 0.175], ["O", 0.8834, 0.6808, 0.259], ["O", 0.186, 0.6052, 0.8401], ["Ta", 0.8777, 0.9444, 0.1291], ["O", 0.9459, 0.6077, 0.9576], ["O", 0.1774, 0.1792, 0.9121], ["O", 0.4577, 0.6012, 0.9181], ["O", 0.3636, 0.8677, 0.8482], ["O", 0.687, 0.2591, 0.8771], ["Ta", 0.3141, 0.6737, 0.1871], ["O", 0.9576, 0.0272, 0.4825], ["O", 0.8424, 0.7201, 0.5407], ["Ta", 0.7472, 0.1733, 0.0139], ["Ta", 0.1385, 0.3936, 0.5306], ["O", 0.2539, 0.5044, 0.152], ["O", 0.8955, 0.1959, 0.9141], ["O", 0.1687, 0.2712, 0.1187], ["O", 0.3453, 0.3322, 0.9743], ["O", 0.7937, 0.7799, 0.7801], ["O", 0.5972, 0.7704, 0.5972], ["O", 0.5117, 0.9478, 0.171], ["O", 0.1142, 0.3987, 0.9403], ["O", 0.6969, 0.7052, 0.9581], ["Ta", 0.703, 0.3989, 0.7724], ["O", 0.796, 0.3739, 0.3172], ["Ta", 0.6826, 0.6349, 0.5392], ["Si", 0.7372, 0.6972, 0.2582], ["O", 0.8814, 0.4473, 0.816], ["Ta", 0.538, 0.168, 0.4017], ["O", 0.0302, 0.8568, 0.6472], ["Ta", 0.746, 0.9312, 0.8115], ["O", 0.2703, 0.0645, 0.7308], ["O", 0.5611, 0.4726, 0.3079], ["O", 0.191, 0.01, 0.488], ["Ta", 0.432, 0.4789, 0.424], ["O", 0.9737, 0.0481, 0.0519], ["O", 0.7522, 0.3268, 0.6425], ["O", 0.2899, 0.466, 0.5237], ["O", 0.6184, 0.0172, 0.3582], ["O", 0.3285, 0.8234, 0.2491], ["O", 0.4392, 0.315, 0.4129], ["O", 0.9725, 0.3178, 0.5043], ["O", 0.7369, 0.05, 0.1637], ["O", 0.7024, 0.5977, 0.1644], ["O", 0.3493, 0.5933, 0.3309], ["Ta", 0.02, 0.0916, 0.8824], ["O", 0.9937, 0.4848, 0.1596], ["O", 0.0746, 0.7901, 0.4377], ["Ta", 0.4728, 0.8375, 0.6841], ["O", 0.0608, 0.5577, 0.5249], ["O", 0.7817, 0.2943, 0.1067], ["O", 0.5755, 0.181, 0.0362], ["O", 0.1434, 0.9636, 0.9077], ["O", 0.288, 0.7304, 0.0249], ["O", 0.686, 0.2223, 0.4612], ["O", 0.927, 0.9651, 0.8237], ["O", 0.3866, 0.7002, 0.7166]]}, "run_times": ["r²SCAN and HSE06 on the channel in our DFT code, 2 runs (3 to 12 atoms): 17 to 235 s each on 16 vCPUs (AMD EPYC, Intel Xeon).", "melt, quench and vibrations of the glass with PET-MAD, 6 runs (100 atoms): 1,555 to 1,980 s each on 4 vCPUs (AMD EPYC).", "r²SCAN relaxation of the glass in our DFT code, 6 runs (100 atoms): 198 to 371 s each on 16 vCPUs (AMD EPYC, Intel Xeon).", "levels of the glass in our DFT code, once with HSE06 and twice with dielectric-dependent PBE0, 6 runs (100 atoms): 230 to 503 s each on 16 vCPUs (AMD EPYC, Intel Xeon).", "melt and quench of the film with PET-MAD, 16 runs (150 atoms): 1,159 to 2,894 s each on 4 vCPUs (AMD EPYC, Intel Xeon).", "relaxation of the sheet on the film with PET-MAD and D3, 16 runs (186 atoms): 396 to 979 s each on 4 vCPUs (AMD EPYC, Intel Xeon).", "r²SCAN+rVV10 relaxation of the stack in our DFT code, 16 runs (186 atoms): 117 to 529 s each on 16 vCPUs (AMD EPYC, Intel Xeon)."]}